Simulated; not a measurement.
{"series": "CN* → C* + N*, on the clean faces of conductors", "what_changes": "the face", "about": "These values are gathered from the members' own records, and the series may have further members that aren't given here. A pair of members is compared in the methods that have both. The methods disagree on it if two put it in opposite orders, each by more than any stated margin, and it's otherwise too close to tell if one is within that margin. Signs are counted likewise. A percentage is null where the mean size is within the margin. Agreement between methods doesn't show that they're right.", "quantities": [{"quantity": "the reaction's energy, in eV", "methods_and_checks": ["Plane-wave PAW DFT. rev-vdW-DF2 made the structures and vibrations, from starts that learned potentials proposed, and r²SCAN+rVV10, optB88-vdW and RPBE are single points on those structures. optB88-vdW is close kin to rev-vdW-DF2, so their agreement shows little, and RPBE has no dispersion, so it binds large fragments too weakly. A star marks what is adsorbed. Each fragment is alone in its cell on a clean face, where a film that grows is crowded and rough. Energies are electronic, with no zero-point energy unless they say so. Against 9 binding energies of H, O and small molecules on Ru, Rh and Ir, derived from measurements, the mean absolute error was 0.33 eV (29% of the mean size) in rev-vdW-DF2, 0.49 (43%) in r²SCAN+rVV10, 0.33 (29%) in optB88-vdW and 0.29 (25%) in RPBE. In rev-vdW-DF2, all of them were too strong. RPBE's error is mostly that of NH₃ and two alkanes, which it binds too weakly or not at all. In rev-vdW-DF2, 7 differences between them of over 0.2 eV (0.61 on average) were 25% off, and 100% had the right sign. So rev-vdW-DF2 missed our pass mark (0.2 eV and 25%, with differences under 50% off and 85% right in sign). Trends between faces are barely tested. No measured case had a halogen, a precursor or a large ligand, or was on Mo or a compound."], "members": [{"member": "Al₃Sc(111)", "note": "CN* moves an atom of the slab by 0.82 Å, so it doesn't simply lie on the face as that was cut. C* has an atom of C sunk below the slab's outer ones, and lies 0.60 eV in rev-vdW-DF2 under its lowest pose without that. Sites under a face weren't sought, so another face's or fragment's may have been missed.", "rev-vdW-DF2": -0.87, "r²SCAN+rVV10": -0.83, "optB88-vdW": -0.96, "RPBE": -0.79}, {"member": "Al₃Ta(110)", "rev-vdW-DF2": 0.29, "r²SCAN+rVV10": 0.42, "optB88-vdW": 0.18, "RPBE": 0.51}, {"member": "Al₃Ti(110)", "rev-vdW-DF2": -0.38, "r²SCAN+rVV10": -0.45, "optB88-vdW": -0.5, "RPBE": -0.23}, {"member": "C49-TiSi₂(021)", "rev-vdW-DF2": -1.27, "r²SCAN+rVV10": -1.43, "optB88-vdW": -1.41, "RPBE": -1.13}, {"member": "C54-TiSi₂(111)", "note": "CN* moves an atom of the slab by 0.82 Å, so it doesn't simply lie on the face as that was cut. C* moves an atom of the slab by 1.31 Å, so it doesn't simply lie on the face as that was cut.", "rev-vdW-DF2": -1.22, "r²SCAN+rVV10": -1.33, "optB88-vdW": -1.31, "RPBE": -1.11}, {"member": "C54-TiSi₂(131)", "note": "C* moves an atom of the slab by 0.88 Å, so it doesn't simply lie on the face as that was cut.", "rev-vdW-DF2": -0.5, "r²SCAN+rVV10": -0.65, "optB88-vdW": -0.7, "RPBE": -0.44}, {"member": "Co(0001)", "rev-vdW-DF2": 0.22, "r²SCAN+rVV10": 1.23, "optB88-vdW": 0.25, "RPBE": 0.56}, {"member": "CoAl(110)", "rev-vdW-DF2": -0.11, "r²SCAN+rVV10": -0.22, "optB88-vdW": -0.06, "RPBE": 0.34}, {"member": "CoSi(100)", "note": "C* moves an atom of the slab by 0.83 Å, so it doesn't simply lie on the face as that was cut. N* has a moment, but r²SCAN+rVV10 would make the whole slab a magnet. So that method ran without spin, and its energy includes rev-vdW-DF2's change with spin, of -0.01 eV.", "rev-vdW-DF2": 1.06, "r²SCAN+rVV10": 1.07, "optB88-vdW": 1.01, "RPBE": 1.53}, {"member": "CoSi₂(110)", "rev-vdW-DF2": 0.33, "r²SCAN+rVV10": 0.25, "optB88-vdW": 0.24, "RPBE": 0.41}, {"member": "CoSi₂(111)", "note": "C* moves an atom of the slab by 1.04 Å, so it doesn't simply lie on the face as that was cut. N* moves an atom of the slab by 0.81 Å, so it doesn't simply lie on the face as that was cut.", "rev-vdW-DF2": 1.56, "r²SCAN+rVV10": 1.58, "optB88-vdW": 1.55, "RPBE": 1.94}, {"member": "CsCl-type RuSi(110)", "rev-vdW-DF2": 0.29, "r²SCAN+rVV10": 0.19, "optB88-vdW": 0.33, "RPBE": 0.87}, {"member": "Cu(111)", "rev-vdW-DF2": 3.3, "r²SCAN+rVV10": 3.15, "optB88-vdW": 3.4, "RPBE": 3.64}, {"member": "D0₂₃-ZrAl₃(110)", "rev-vdW-DF2": -0.53, "r²SCAN+rVV10": -0.56, "optB88-vdW": -0.64, "RPBE": -0.07}, {"member": "HfN(100)", "rev-vdW-DF2": 2.49, "r²SCAN+rVV10": 2.21, "optB88-vdW": 2.43, "RPBE": 2.6}, {"member": "HfSi(210)", "note": "C* moves an atom of the slab by 0.99 Å, so it doesn't simply lie on the face as that was cut.", "rev-vdW-DF2": -0.23, "r²SCAN+rVV10": -0.22, "optB88-vdW": -0.35, "RPBE": -0.07}, {"member": "Ir(100)", "rev-vdW-DF2": -0.03, "r²SCAN+rVV10": -0.06, "optB88-vdW": 0.06, "RPBE": -0.01}, {"member": "Ir(111)", "rev-vdW-DF2": -0.52, "r²SCAN+rVV10": -0.6, "optB88-vdW": -0.37, "RPBE": -0.28}, {"member": "Ir(211)", "rev-vdW-DF2": -0.1, "r²SCAN+rVV10": -0.18, "optB88-vdW": -0.16, "RPBE": -0.27}, {"member": "IrAl(110)", "rev-vdW-DF2": 1.18, "r²SCAN+rVV10": 1.12, "optB88-vdW": 1.17, "RPBE": 1.66}, {"member": "IrSi(011)", "rev-vdW-DF2": 2.08, "r²SCAN+rVV10": 2.01, "optB88-vdW": 2.19, "RPBE": 2.2}, {"member": "MnP-type RhSi(011)", "rev-vdW-DF2": 1.93, "r²SCAN+rVV10": 2.04, "optB88-vdW": 2.01, "RPBE": 2.25}, {"member": "Mo(110)", "rev-vdW-DF2": -0.51, "r²SCAN+rVV10": -0.58, "optB88-vdW": -0.52, "RPBE": -0.43}, {"member": "Mo(111)", "rev-vdW-DF2": -0.18, "r²SCAN+rVV10": -0.16, "optB88-vdW": -0.2, "RPBE": -0.17}, {"member": "Mo(321)", "rev-vdW-DF2": -0.22, "r²SCAN+rVV10": -0.23, "optB88-vdW": -0.23, "RPBE": -0.24}, {"member": "Mo₃Si(110)", "rev-vdW-DF2": 0.38, "r²SCAN+rVV10": 0.48, "optB88-vdW": 0.36, "RPBE": 0.5}, {"member": "Mo₅Si₃(110)", "rev-vdW-DF2": 0.07, "r²SCAN+rVV10": 0.0, "optB88-vdW": 0.11, "RPBE": 0.29}, {"member": "NbSi₂(10-12)", "note": "N* moves an atom of the slab by 0.78 Å, so it doesn't simply lie on the face as that was cut.", "rev-vdW-DF2": -0.46, "r²SCAN+rVV10": -0.48, "optB88-vdW": -0.59, "RPBE": -0.27}, {"member": "Ni(111)", "rev-vdW-DF2": 0.42, "r²SCAN+rVV10": 0.78, "optB88-vdW": 0.45, "RPBE": 0.55}, {"member": "NiAl(100)", "rev-vdW-DF2": -1.11, "r²SCAN+rVV10": -1.33, "optB88-vdW": -1.15, "RPBE": -1.07}, {"member": "NiAl(110)", "rev-vdW-DF2": 0.17, "r²SCAN+rVV10": 0.13, "optB88-vdW": 0.14, "RPBE": 0.37}, {"member": "NiSi(010)", "rev-vdW-DF2": -0.47, "r²SCAN+rVV10": -0.59, "optB88-vdW": -0.47, "RPBE": -0.29}, {"member": "NiSi(111)", "note": "C* moves distant atoms of the slab by up to 0.46 Å, so its energy may include a change of the face itself.", "rev-vdW-DF2": 0.04, "r²SCAN+rVV10": -0.16, "optB88-vdW": -0.02, "RPBE": -0.02}, {"member": "NiSi₂(111)", "rev-vdW-DF2": 1.98, "r²SCAN+rVV10": 2.58, "optB88-vdW": 1.84, "RPBE": 2.2}, {"member": "Ni₂Al₃(10-11)", "rev-vdW-DF2": -1.85, "r²SCAN+rVV10": -2.26, "optB88-vdW": -1.89, "RPBE": -1.8}, {"member": "Pt(111)", "rev-vdW-DF2": -0.15, "r²SCAN+rVV10": -0.35, "optB88-vdW": -0.03, "RPBE": 0.08}, {"member": "PtSi(011)", "note": "N* moves an atom of the slab by 1.58 Å, so it doesn't simply lie on the face as that was cut.", "rev-vdW-DF2": 2.64, "r²SCAN+rVV10": 2.57, "optB88-vdW": 2.65, "RPBE": 2.86}, {"member": "Rh(100)", "rev-vdW-DF2": -0.56, "r²SCAN+rVV10": -0.61, "optB88-vdW": -0.42, "RPBE": -0.42}, {"member": "Rh(111)", "rev-vdW-DF2": -0.47, "r²SCAN+rVV10": -0.58, "optB88-vdW": -0.36, "RPBE": -0.3}, {"member": "Rh(211)", "rev-vdW-DF2": -0.06, "r²SCAN+rVV10": -0.15, "optB88-vdW": 0.04, "RPBE": -0.02}, {"member": "RhAl(110)", "rev-vdW-DF2": 1.5, "r²SCAN+rVV10": 1.54, "optB88-vdW": 1.41, "RPBE": 1.95}, {"member": "Ru(0001)", "rev-vdW-DF2": -0.95, "r²SCAN+rVV10": -1.06, "optB88-vdW": -0.9, "RPBE": -0.79}, {"member": "Ru(10-11)", "rev-vdW-DF2": -0.94, "r²SCAN+rVV10": -1.04, "optB88-vdW": -0.81, "RPBE": -0.79}, {"member": "Ru(10-15)", "rev-vdW-DF2": -0.02, "r²SCAN+rVV10": -0.12, "optB88-vdW": 0.02, "RPBE": -0.02}, {"member": "RuAl(100)", "rev-vdW-DF2": 0.72, "r²SCAN+rVV10": 0.89, "optB88-vdW": 0.76, "RPBE": 1.01}, {"member": "RuAl(110)", "rev-vdW-DF2": -0.55, "r²SCAN+rVV10": -0.65, "optB88-vdW": -0.49, "RPBE": -0.47}, {"member": "ScSi(010)", "rev-vdW-DF2": 0.91, "r²SCAN+rVV10": 1.04, "optB88-vdW": 0.96, "RPBE": 1.39}, {"member": "TaSi₂(10-12)", "note": "CN* moves an atom of the slab by 1.36 Å, so it doesn't simply lie on the face as that was cut. C* moves an atom of the slab by 0.83 Å, so it doesn't simply lie on the face as that was cut. N* moves an atom of the slab by 0.77 Å, so it doesn't simply lie on the face as that was cut.", "rev-vdW-DF2": -0.56, "r²SCAN+rVV10": -0.53, "optB88-vdW": -0.63, "RPBE": -0.41}, {"member": "TiN(100)", "rev-vdW-DF2": 2.72, "r²SCAN+rVV10": 2.83, "optB88-vdW": 2.86, "RPBE": 3.04}, {"member": "TiSi(210)", "note": "C* moves an atom of the slab by 1.02 Å, so it doesn't simply lie on the face as that was cut.", "rev-vdW-DF2": -0.12, "r²SCAN+rVV10": -0.12, "optB88-vdW": -0.26, "RPBE": 0.01}, {"member": "Ti₅Si₃(0001)", "note": "CN* has no spin in r²SCAN+rVV10, which would make the slab a stronger magnet. Its energy includes rev-vdW-DF2's change with spin less the clean slab's, of 0.00 eV. CN* had the program's warning on its electronic state: unconfirmed state. C* has no spin in r²SCAN+rVV10, which would make the slab a stronger magnet. Its energy includes rev-vdW-DF2's change with spin less the clean slab's, of 0.00 eV. C* had the program's warning on its electronic state: unconfirmed state. C* has an atom of C sunk below the slab's outer ones, and lies 2.29 eV in rev-vdW-DF2 under its lowest pose without that. Sites under a face weren't sought, so another face's or fragment's may have been missed. N* has no spin in r²SCAN+rVV10, which would make the slab a stronger magnet. Its energy includes rev-vdW-DF2's change with spin less the clean slab's, of -0.01 eV. N* had the program's warning on its electronic state: unconfirmed state. N* has an atom of N sunk below the slab's outer ones, and lies 1.59 eV in rev-vdW-DF2 under its lowest pose without that. Sites under a face weren't sought, so another face's or fragment's may have been missed.", "rev-vdW-DF2": -5.17, "r²SCAN+rVV10": -5.32, "optB88-vdW": -5.2, "RPBE": -4.55}, {"member": "W(110)", "rev-vdW-DF2": -0.63, "r²SCAN+rVV10": -0.75, "optB88-vdW": -0.63, "RPBE": -0.54}, {"member": "ZrSi₂(021)", "rev-vdW-DF2": -0.91, "r²SCAN+rVV10": -0.94, "optB88-vdW": -0.93, "RPBE": -0.61}, {"member": "hexagonal MoSi₂(10-11)", "note": "CN* moves an atom of the slab by 0.99 Å, so it doesn't simply lie on the face as that was cut.", "rev-vdW-DF2": 0.01, "r²SCAN+rVV10": 0.04, "optB88-vdW": 0.02, "RPBE": 0.17}, {"member": "tetragonal MoSi₂(110)", "rev-vdW-DF2": -1.27, "r²SCAN+rVV10": -1.59, "optB88-vdW": -1.38, "RPBE": -1.12}, {"member": "tetragonal MoSi₂(112)", "note": "C* moves distant atoms of the slab by up to 0.43 Å, so its energy may include a change of the face itself. N* moves distant atoms of the slab by up to 0.46 Å, so its energy may include a change of the face itself.", "rev-vdW-DF2": -0.15, "r²SCAN+rVV10": -0.12, "optB88-vdW": -0.15, "RPBE": 0.36}, {"member": "tetragonal WSi₂(112)", "note": "C* moves distant atoms of the slab by up to 0.41 Å, so its energy may include a change of the face itself.", "rev-vdW-DF2": -0.27, "r²SCAN+rVV10": -0.22, "optB88-vdW": -0.25, "RPBE": 0.25}, {"member": "β-Mo₂N(001)", "rev-vdW-DF2": -0.98, "r²SCAN+rVV10": -0.88, "optB88-vdW": -0.94, "RPBE": -0.84}, {"member": "γ-TiAl(110)", "rev-vdW-DF2": -1.36, "r²SCAN+rVV10": -1.6, "optB88-vdW": -1.41, "RPBE": -1.24}, {"member": "δ-Ni₂Si(100)", "rev-vdW-DF2": 1.45, "r²SCAN+rVV10": 1.34, "optB88-vdW": 1.59, "RPBE": 1.73}, {"member": "ε-TaN(10-11)", "rev-vdW-DF2": 0.22, "r²SCAN+rVV10": 0.19, "optB88-vdW": 0.08, "RPBE": 0.07}, {"member": "η₂-CuAl(001)", "rev-vdW-DF2": 0.9, "r²SCAN+rVV10": 0.98, "optB88-vdW": 0.85, "RPBE": 1.09}, {"member": "θ-CuAl₂(001)", "note": "CN* moves an atom of the slab by 0.77 Å, so it doesn't simply lie on the face as that was cut.", "rev-vdW-DF2": -0.84, "r²SCAN+rVV10": -0.64, "optB88-vdW": -0.94, "RPBE": -0.79}, {"member": "θ-CuAl₂(101)", "note": "C* moves an atom of the slab by 0.9 Å, so it doesn't simply lie on the face as that was cut. N* moves an atom of the slab by 0.82 Å, so it doesn't simply lie on the face as that was cut.", "rev-vdW-DF2": -0.63, "r²SCAN+rVV10": -0.46, "optB88-vdW": -0.78, "RPBE": -0.15}], "agreement": {"margin": 0.05, "all methods but RPBE": {"on_each_member's_sign": {"agree": 57, "disagree": 1, "too_close_to_tell": 6}, "on_each_pair's_order": {"agree": 1822, "disagree": 66, "too_close_to_tell": 128}}, "all methods": {"on_each_member's_sign": {"agree": 53, "disagree": 5, "too_close_to_tell": 6}, "on_each_pair's_order": {"agree": 1770, "disagree": 116, "too_close_to_tell": 130}}, "r²SCAN+rVV10 against rev-vdW-DF2": {"on_each_member's_sign": {"agree": 59, "disagree": 0, "too_close_to_tell": 5}, "on_each_pair's_order": {"agree": 1863, "disagree": 30, "too_close_to_tell": 123}, "mean_difference": -0.0172, "mean_absolute_difference_as_percent_of_the_mean_size": 14.6, "mean_absolute_difference_in_changes_between_members_as_percent_of_their_mean_size": 14.1}, "optB88-vdW against rev-vdW-DF2": {"on_each_member's_sign": {"agree": 58, "disagree": 0, "too_close_to_tell": 6}, "on_each_pair's_order": {"agree": 1882, "disagree": 16, "too_close_to_tell": 118}, "mean_difference": -0.0123, "mean_absolute_difference_as_percent_of_the_mean_size": 8.3, "mean_absolute_difference_in_changes_between_members_as_percent_of_their_mean_size": 7.6}, "RPBE against rev-vdW-DF2": {"on_each_member's_sign": {"agree": 54, "disagree": 4, "too_close_to_tell": 6}, "on_each_pair's_order": {"agree": 1832, "disagree": 54, "too_close_to_tell": 130}, "mean_difference": 0.203, "mean_absolute_difference_as_percent_of_the_mean_size": 24.6, "mean_absolute_difference_in_changes_between_members_as_percent_of_their_mean_size": 14.6}}}, {"quantity": "the barrier, as the rise from the reactants to the highest of them, the top and the products, in eV", "methods_and_checks": ["Plane-wave PAW DFT. rev-vdW-DF2 made the structures and vibrations, from starts that learned potentials proposed, and r²SCAN+rVV10, optB88-vdW and RPBE are single points on those structures. optB88-vdW is close kin to rev-vdW-DF2, so their agreement shows little, and RPBE has no dispersion, so it binds large fragments too weakly. A star marks what is adsorbed. Each fragment is alone in its cell on a clean face, where a film that grows is crowded and rough. Energies are electronic, with no zero-point energy unless they say so. Against 15 barriers of small molecules on Ru, Rh, Ir and NiAl, derived from measurements (three are those of functionals that match molecular beams, one of them RPBE), the mean absolute error was 0.41 eV (46% of the mean size) in rev-vdW-DF2, 0.50 (55%) in r²SCAN+rVV10, 0.35 (39%) in optB88-vdW and 0.16 (18%) in RPBE. On average rev-vdW-DF2 put the 7 from the gas 0.56 eV (77%) too low, the 5 splittings on the surface 0.29 eV (31%) too low and the 3 recombinations 0.28 eV (22%) too high. In rev-vdW-DF2, 29 differences between them of over 0.2 eV (0.87 on average) were 58% off, and 86% had the right sign. So rev-vdW-DF2 missed our pass mark (0.2 eV and 25%, with differences under 50% off and 85% right in sign). RPBE met it. Trends between faces are barely tested. No measured case had a halogen, a precursor or a large ligand, or was on Mo or a silicide."], "members": [{"member": "Al₃Sc(111)", "note": "CN* moves an atom of the slab by 0.82 Å, so it doesn't simply lie on the face as that was cut. C* has an atom of C sunk below the slab's outer ones, and lies 0.60 eV in rev-vdW-DF2 under its lowest pose without that. Sites under a face weren't sought, so another face's or fragment's may have been missed.", "rev-vdW-DF2": 0.72, "r²SCAN+rVV10": 0.83, "optB88-vdW": 0.71, "RPBE": 0.88}, {"member": "Al₃Ta(110)", "rev-vdW-DF2": 1.44, "r²SCAN+rVV10": 1.64, "optB88-vdW": 1.34, "RPBE": 1.58}, {"member": "Al₃Ti(110)", "rev-vdW-DF2": 1.0, "r²SCAN+rVV10": 1.03, "optB88-vdW": 0.91, "RPBE": 1.07}, {"member": "C49-TiSi₂(021)", "rev-vdW-DF2": 0.69, "r²SCAN+rVV10": 0.68, "optB88-vdW": 0.62, "RPBE": 0.71}, {"member": "C54-TiSi₂(111)", "note": "CN* moves an atom of the slab by 0.82 Å, so it doesn't simply lie on the face as that was cut. C* moves an atom of the slab by 1.31 Å, so it doesn't simply lie on the face as that was cut. The top moves an atom of the slab by 0.77 Å, so it doesn't simply lie on the face as that was cut.", "rev-vdW-DF2": 1.05, "r²SCAN+rVV10": 1.07, "optB88-vdW": 0.98, "RPBE": 1.05}, {"member": "C54-TiSi₂(131)", "note": "C* moves an atom of the slab by 0.88 Å, so it doesn't simply lie on the face as that was cut.", "rev-vdW-DF2": 1.44, "r²SCAN+rVV10": 1.42, "optB88-vdW": 1.36, "RPBE": 1.42}, {"member": "Co(0001)", "rev-vdW-DF2": 1.84, "r²SCAN+rVV10": 2.4, "optB88-vdW": 1.89, "RPBE": 2.03}, {"member": "CoAl(110)", "rev-vdW-DF2": 1.96, "r²SCAN+rVV10": 2.08, "optB88-vdW": 1.95, "RPBE": 2.24}, {"member": "CoSi(100)", "note": "C* moves an atom of the slab by 0.83 Å, so it doesn't simply lie on the face as that was cut. N* has a moment, but r²SCAN+rVV10 would make the whole slab a magnet. So that method ran without spin, and its energy includes rev-vdW-DF2's change with spin, of -0.01 eV.", "rev-vdW-DF2": 2.27, "r²SCAN+rVV10": 2.36, "optB88-vdW": 2.36, "RPBE": 2.55}, {"member": "CoSi₂(110)", "rev-vdW-DF2": 1.33, "r²SCAN+rVV10": 1.57, "optB88-vdW": 1.26, "RPBE": 1.48}, {"member": "CoSi₂(111)", "note": "C* moves an atom of the slab by 1.04 Å, so it doesn't simply lie on the face as that was cut. N* moves an atom of the slab by 0.81 Å, so it doesn't simply lie on the face as that was cut. ", "rev-vdW-DF2": 2.29, "r²SCAN+rVV10": 2.52, "optB88-vdW": 2.33, "RPBE": 2.37}, {"member": "CsCl-type RuSi(110)", "rev-vdW-DF2": 2.17, "r²SCAN+rVV10": 2.19, "optB88-vdW": 2.23, "RPBE": 2.62}, {"member": "Cu(111)", "note": "The top moves an atom of the slab by 1.33 Å, so it doesn't simply lie on the face as that was cut. The minimum just after the top lies 0.64 eV below the products apart, so the way back from there is that much higher.", "rev-vdW-DF2": 3.78, "r²SCAN+rVV10": 3.77, "optB88-vdW": 3.92, "RPBE": 4.34}, {"member": "D0₂₃-ZrAl₃(110)", "rev-vdW-DF2": 1.18, "r²SCAN+rVV10": 1.32, "optB88-vdW": 1.17, "RPBE": 1.69}, {"member": "HfN(100)", "rev-vdW-DF2": 3.37, "r²SCAN+rVV10": 3.37, "optB88-vdW": 3.46, "RPBE": 3.66}, {"member": "HfSi(210)", "note": "C* moves an atom of the slab by 0.99 Å, so it doesn't simply lie on the face as that was cut. The top moves an atom of the slab by 1.35 Å, so it doesn't simply lie on the face as that was cut.", "rev-vdW-DF2": 0.79, "r²SCAN+rVV10": 0.99, "optB88-vdW": 0.69, "RPBE": 0.97}, {"member": "Ir(100)", "rev-vdW-DF2": 1.54, "r²SCAN+rVV10": 1.62, "optB88-vdW": 1.5, "RPBE": 1.52}, {"member": "Ir(111)", "rev-vdW-DF2": 1.51, "r²SCAN+rVV10": 1.57, "optB88-vdW": 1.66, "RPBE": 1.68}, {"member": "Ir(211)", "rev-vdW-DF2": 1.18, "r²SCAN+rVV10": 1.2, "optB88-vdW": 1.16, "RPBE": 1.14}, {"member": "IrAl(110)", "rev-vdW-DF2": 2.47, "r²SCAN+rVV10": 2.61, "optB88-vdW": 2.52, "RPBE": 2.69}, {"member": "IrSi(011)", "rev-vdW-DF2": 3.03, "r²SCAN+rVV10": 3.23, "optB88-vdW": 3.04, "RPBE": 3.07}, {"member": "MnP-type RhSi(011)", "rev-vdW-DF2": 3.24, "r²SCAN+rVV10": 3.52, "optB88-vdW": 3.24, "RPBE": 3.82}, {"member": "Mo(110)", "rev-vdW-DF2": 1.45, "r²SCAN+rVV10": 1.51, "optB88-vdW": 1.43, "RPBE": 1.41}, {"member": "Mo(111)", "rev-vdW-DF2": 0.78, "r²SCAN+rVV10": 0.86, "optB88-vdW": 0.79, "RPBE": 0.79}, {"member": "Mo(321)", "rev-vdW-DF2": 1.1, "r²SCAN+rVV10": 1.22, "optB88-vdW": 1.1, "RPBE": 1.14}, {"member": "Mo₃Si(110)", "rev-vdW-DF2": 1.11, "r²SCAN+rVV10": 1.23, "optB88-vdW": 1.08, "RPBE": 1.33}, {"member": "Mo₅Si₃(110)", "rev-vdW-DF2": 2.01, "r²SCAN+rVV10": 2.12, "optB88-vdW": 2.12, "RPBE": 2.25}, {"member": "NbSi₂(10-12)", "note": "N* moves an atom of the slab by 0.78 Å, so it doesn't simply lie on the face as that was cut. The top moves an atom of the slab by 1.04 Å, so it doesn't simply lie on the face as that was cut. ", "rev-vdW-DF2": 1.47, "r²SCAN+rVV10": 1.54, "optB88-vdW": 1.38, "RPBE": 1.59}, {"member": "Ni(111)", "rev-vdW-DF2": 1.86, "r²SCAN+rVV10": 2.25, "optB88-vdW": 1.9, "RPBE": 1.95}, {"member": "NiAl(100)", "rev-vdW-DF2": 1.65, "r²SCAN+rVV10": 1.72, "optB88-vdW": 1.62, "RPBE": 1.62}, {"member": "NiAl(110)", "rev-vdW-DF2": 1.89, "r²SCAN+rVV10": 2.04, "optB88-vdW": 1.87, "RPBE": 1.99}, {"member": "NiSi(010)", "rev-vdW-DF2": 1.81, "r²SCAN+rVV10": 1.96, "optB88-vdW": 1.8, "RPBE": 1.86}, {"member": "NiSi(111)", "note": "C* moves distant atoms of the slab by up to 0.46 Å, so its energy may include a change of the face itself.", "rev-vdW-DF2": 1.5, "r²SCAN+rVV10": 1.59, "optB88-vdW": 1.45, "RPBE": 1.51}, {"member": "NiSi₂(111)", "note": "The top moves an atom of the slab by 1.12 Å, so it doesn't simply lie on the face as that was cut. The minimum just after the top lies 0.35 eV below the products apart, so the way back from there is that much higher. ", "rev-vdW-DF2": 2.81, "r²SCAN+rVV10": 3.2, "optB88-vdW": 2.78, "RPBE": 3.2}, {"member": "Ni₂Al₃(10-11)", "rev-vdW-DF2": 1.72, "r²SCAN+rVV10": 1.75, "optB88-vdW": 1.75, "RPBE": 1.64}, {"member": "Pt(111)", "note": "On a rigid slab the saddle has no imaginary mode, so its lowest one is left out of the rates. ", "rev-vdW-DF2": 1.56, "r²SCAN+rVV10": 1.44, "optB88-vdW": 1.7, "RPBE": 1.85}, {"member": "PtSi(011)", "note": "N* moves an atom of the slab by 1.58 Å, so it doesn't simply lie on the face as that was cut. The top moves an atom of the slab by 1.48 Å, so it doesn't simply lie on the face as that was cut. ", "rev-vdW-DF2": 3.73, "r²SCAN+rVV10": 3.88, "optB88-vdW": 3.58, "RPBE": 4.02}, {"member": "Rh(100)", "rev-vdW-DF2": 1.65, "r²SCAN+rVV10": 1.72, "optB88-vdW": 1.76, "RPBE": 1.72}, {"member": "Rh(111)", "rev-vdW-DF2": 1.4, "r²SCAN+rVV10": 1.47, "optB88-vdW": 1.52, "RPBE": 1.51}, {"member": "Rh(211)", "rev-vdW-DF2": 1.61, "r²SCAN+rVV10": 1.67, "optB88-vdW": 1.62, "RPBE": 1.57}, {"member": "RhAl(110)", "rev-vdW-DF2": 2.66, "r²SCAN+rVV10": 2.87, "optB88-vdW": 2.66, "RPBE": 2.84}, {"member": "Ru(0001)", "rev-vdW-DF2": 1.36, "r²SCAN+rVV10": 1.47, "optB88-vdW": 1.42, "RPBE": 1.45}, {"member": "Ru(10-11)", "rev-vdW-DF2": 1.18, "r²SCAN+rVV10": 1.21, "optB88-vdW": 1.3, "RPBE": 1.27}, {"member": "Ru(10-15)", "rev-vdW-DF2": 1.41, "r²SCAN+rVV10": 1.46, "optB88-vdW": 1.41, "RPBE": 1.39}, {"member": "RuAl(100)", "rev-vdW-DF2": 1.99, "r²SCAN+rVV10": 2.06, "optB88-vdW": 2.04, "RPBE": 2.58}, {"member": "RuAl(110)", "note": "The top moves an atom of the slab by 0.8 Å, so it doesn't simply lie on the face as that was cut.", "rev-vdW-DF2": 1.41, "r²SCAN+rVV10": 1.45, "optB88-vdW": 1.47, "RPBE": 1.77}, {"member": "ScSi(010)", "note": "The minimum just after the top lies 0.24 eV below the products apart, so the way back from there is that much higher.", "rev-vdW-DF2": 1.95, "r²SCAN+rVV10": 2.06, "optB88-vdW": 1.97, "RPBE": 2.25}, {"member": "TaSi₂(10-12)", "note": "CN* moves an atom of the slab by 1.36 Å, so it doesn't simply lie on the face as that was cut. C* moves an atom of the slab by 0.83 Å, so it doesn't simply lie on the face as that was cut. N* moves an atom of the slab by 0.77 Å, so it doesn't simply lie on the face as that was cut.", "rev-vdW-DF2": 0.87, "r²SCAN+rVV10": 1.02, "optB88-vdW": 0.89, "RPBE": 0.92}, {"member": "TiN(100)", "rev-vdW-DF2": 3.45, "r²SCAN+rVV10": 3.6, "optB88-vdW": 3.56, "RPBE": 3.77}, {"member": "TiSi(210)", "note": "C* moves an atom of the slab by 1.02 Å, so it doesn't simply lie on the face as that was cut.", "rev-vdW-DF2": 1.56, "r²SCAN+rVV10": 1.61, "optB88-vdW": 1.52, "RPBE": 1.56}, {"member": "Ti₅Si₃(0001)", "note": "CN* has no spin in r²SCAN+rVV10, which would make the slab a stronger magnet. Its energy includes rev-vdW-DF2's change with spin less the clean slab's, of 0.00 eV. CN* had the program's warning on its electronic state: unconfirmed state. C* has no spin in r²SCAN+rVV10, which would make the slab a stronger magnet. Its energy includes rev-vdW-DF2's change with spin less the clean slab's, of 0.00 eV. C* had the program's warning on its electronic state: unconfirmed state. C* has an atom of C sunk below the slab's outer ones, and lies 2.29 eV in rev-vdW-DF2 under its lowest pose without that. Sites under a face weren't sought, so another face's or fragment's may have been missed. N* has no spin in r²SCAN+rVV10, which would make the slab a stronger magnet. Its energy includes rev-vdW-DF2's change with spin less the clean slab's, of -0.01 eV. N* had the program's warning on its electronic state: unconfirmed state. N* has an atom of N sunk below the slab's outer ones, and lies 1.59 eV in rev-vdW-DF2 under its lowest pose without that. Sites under a face weren't sought, so another face's or fragment's may have been missed. The top has no spin in r²SCAN+rVV10, which would make the slab a stronger magnet. Its energy includes rev-vdW-DF2's change with spin less the clean slab's, of -0.01 eV. The top had the program's warning on its electronic state: unconfirmed state.", "rev-vdW-DF2": 1.56, "r²SCAN+rVV10": 1.64, "optB88-vdW": 1.54, "RPBE": 1.6}, {"member": "W(110)", "rev-vdW-DF2": 1.5, "r²SCAN+rVV10": 1.57, "optB88-vdW": 1.48, "RPBE": 1.49}, {"member": "ZrSi₂(021)", "rev-vdW-DF2": 1.55, "r²SCAN+rVV10": 1.75, "optB88-vdW": 1.55, "RPBE": 1.77}, {"member": "hexagonal MoSi₂(10-11)", "note": "CN* moves an atom of the slab by 0.99 Å, so it doesn't simply lie on the face as that was cut. ", "rev-vdW-DF2": 2.0, "r²SCAN+rVV10": 2.07, "optB88-vdW": 2.04, "RPBE": 2.05}, {"member": "tetragonal MoSi₂(110)", "rev-vdW-DF2": 1.42, "r²SCAN+rVV10": 1.53, "optB88-vdW": 1.35, "RPBE": 1.46}, {"member": "tetragonal MoSi₂(112)", "note": "C* moves distant atoms of the slab by up to 0.43 Å, so its energy may include a change of the face itself. N* moves distant atoms of the slab by up to 0.46 Å, so its energy may include a change of the face itself. The top moves an atom of the slab by 0.79 Å, so it doesn't simply lie on the face as that was cut. ", "rev-vdW-DF2": 1.86, "r²SCAN+rVV10": 2.08, "optB88-vdW": 1.85, "RPBE": 2.33}, {"member": "tetragonal WSi₂(112)", "note": "C* moves distant atoms of the slab by up to 0.41 Å, so its energy may include a change of the face itself. ", "rev-vdW-DF2": 2.07, "r²SCAN+rVV10": 2.13, "optB88-vdW": 2.12, "RPBE": 2.65}, {"member": "β-Mo₂N(001)", "rev-vdW-DF2": 1.95, "r²SCAN+rVV10": 2.0, "optB88-vdW": 1.92, "RPBE": 1.89}, {"member": "γ-TiAl(110)", "rev-vdW-DF2": 0.84, "r²SCAN+rVV10": 0.91, "optB88-vdW": 0.79, "RPBE": 0.82}, {"member": "δ-Ni₂Si(100)", "note": "The top moves an atom of the slab by 1.14 Å, so it doesn't simply lie on the face as that was cut. ", "rev-vdW-DF2": 2.83, "r²SCAN+rVV10": 2.89, "optB88-vdW": 2.81, "RPBE": 3.05}, {"member": "ε-TaN(10-11)", "rev-vdW-DF2": 2.24, "r²SCAN+rVV10": 2.27, "optB88-vdW": 2.18, "RPBE": 2.25}, {"member": "η₂-CuAl(001)", "rev-vdW-DF2": 2.76, "r²SCAN+rVV10": 3.01, "optB88-vdW": 2.76, "RPBE": 3.01}, {"member": "θ-CuAl₂(001)", "note": "CN* moves an atom of the slab by 0.77 Å, so it doesn't simply lie on the face as that was cut. The top moves distant atoms of the slab by up to 0.57 Å, so its energy may include a change of the face itself.", "rev-vdW-DF2": 1.42, "r²SCAN+rVV10": 1.66, "optB88-vdW": 1.41, "RPBE": 1.71}, {"member": "θ-CuAl₂(101)", "note": "C* moves an atom of the slab by 0.9 Å, so it doesn't simply lie on the face as that was cut. N* moves an atom of the slab by 0.82 Å, so it doesn't simply lie on the face as that was cut. On a rigid slab the saddle has no imaginary mode, so its lowest one is left out of the rates. The top moves an atom of the slab by 1.09 Å, so it doesn't simply lie on the face as that was cut.", "rev-vdW-DF2": 1.48, "r²SCAN+rVV10": 1.76, "optB88-vdW": 1.37, "RPBE": 1.95}], "agreement": {"margin": 0.05, "all methods but RPBE": {"on_each_member's_sign": {"agree": 64, "disagree": 0}, "on_each_pair's_order": {"agree": 1754, "disagree": 78, "too_close_to_tell": 184}}, "all methods": {"on_each_member's_sign": {"agree": 64, "disagree": 0}, "on_each_pair's_order": {"agree": 1683, "disagree": 154, "too_close_to_tell": 179}}, "r²SCAN+rVV10 against rev-vdW-DF2": {"on_each_member's_sign": {"agree": 64, "disagree": 0}, "on_each_pair's_order": {"agree": 1791, "disagree": 44, "too_close_to_tell": 181}, "mean_difference": 0.117, "mean_absolute_difference_as_percent_of_the_mean_size": 6.8, "mean_absolute_difference_in_changes_between_members_as_percent_of_their_mean_size": 14.2}, "optB88-vdW against rev-vdW-DF2": {"on_each_member's_sign": {"agree": 64, "disagree": 0}, "on_each_pair's_order": {"agree": 1851, "disagree": 9, "too_close_to_tell": 156}, "mean_difference": 0.00375, "mean_absolute_difference_as_percent_of_the_mean_size": 2.9, "mean_absolute_difference_in_changes_between_members_as_percent_of_their_mean_size": 9.6}, "RPBE against rev-vdW-DF2": {"on_each_member's_sign": {"agree": 64, "disagree": 0}, "on_each_pair's_order": {"agree": 1755, "disagree": 84, "too_close_to_tell": 177}, "mean_difference": 0.166, "mean_absolute_difference_as_percent_of_the_mean_size": 9.9, "mean_absolute_difference_in_changes_between_members_as_percent_of_their_mean_size": 25.3}}}]}